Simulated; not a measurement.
{"series": "2 F at the O vacancy of amorphous InGaZnO₄ in a stack of amorphous Al₂O₃ on amorphous InGaZnO₄, by its depth at interface 2, amorphous InGaZnO₄ over amorphous Al₂O₃", "what_changes": "its depth, and with it the local bonds and strain, which differ from site to site", "about": "These values are gathered from the members' own records, and the series may have further members that aren't given here. A pair of members is compared in the methods that have both. The methods disagree on it if two put it in opposite orders, each by more than any stated margin, and it's otherwise too close to tell if one is within that margin. Signs are counted likewise. A percentage is null where the mean size is within the margin. Agreement between methods doesn't show that they're right.", "quantities": [{"quantity": "the binding energy against the free atoms or radicals, in eV, with the Fermi level at mid-gap in amorphous InGaZnO₄", "methods_and_checks": ["Plane-wave PAW DFT, with waves that fade out about a cutoff of 510 eV and end at 561, the one k-point (¼, ¼, ¼) and 0.01 eV of Gaussian smearing. The meta-GGA r²SCAN and the screened hybrid HSE06 each relaxed all the atoms, at a fixed lattice. The learned potential PET-MAD proposed the forms. Each defect is in its lowest held charge, and a group such as OH is whole unless a note says otherwise. A layer's band edges are calculated apart, in the same functional on a k-mesh, and lined up by the potential at its inner atoms. They are the bulk material's, and lack a thin layer's confinement, though a monolayer's are those of the lone sheet. A crystal's have r²SCAN's shift from spin–orbit coupling, which nothing else has, and a glass's lie in the tails of its bands. Against 10 measured activation energies of H₂'s reaction with dangling bonds and of the H's loss, with zero-point terms, HSE06 was 0.35 eV off on average (16% of their size). That missed our marks, but beat predicting no change between like cases. The others' mean misses were: HISS 0.36 eV (17%), r²SCAN 0.39 eV (18%). At the Si and Ge of a channel, its barriers counted from H₂ in the gas were on average 0.33 eV too low (21%), and its energies to free an H atom 0.48 eV too high (18%). Some of the measured barriers count from H₂ dissolved in the oxide, which could move that first error by 0.1 eV (6%) either way. Those are all in Si, SiGe, SiC or SiO₂, and no other material's, passivant's or step's energy was checked. r²SCAN's anharmonic X–H stretches were on average 2.6% from 12 measured ones, some of them on free surfaces. That failed our check, as it did no better between like cases than predicting no change. Against 10 measured levels of dangling bonds at Si and SiC under SiO₂, HSE06 was 0.58 eV off on average (28% of the gap). That failed our check, as it did no better between like cases than predicting no change. On Si its +1/0 levels were on average 0.31 eV too low (28%), and its 0/−1 levels 0.13 eV too high (12%). On SiC those of a C adatom over a second-layer C, which may not be the measured centre, were 2.01 eV too high (62%). Against 46 measured levels of main-group defects in bulk crystals, placed in the middle of such stacks' channels, HSE06 gave a value for 43, and was 0.13 eV off on average (7% of the gap). That missed our marks, but beat predicting no change between like cases. Against 24 measured levels of transition metals placed likewise, HSE06 was 0.18 eV off on average (13% of the gap). That passed our check. Against 9 measured levels in insulators, which are less surely assigned, HSE06 gave a value for 7, and was 0.54 eV off on average (8% of the insulator's calculated gap), mostly too low. That missed our marks, but beat predicting no change between like cases. Against 36 measured valence offsets at insulators, HSE06 was 0.73 eV off on average (36% of their size), mostly too low. That missed our marks, but beat predicting no change between like cases. HSE06's isotropic hyperfine couplings were a median of 22% from 9 measured ones. That missed our marks, but beat predicting no change between like cases. For amorphous Al₂O₃ on amorphous InGaZnO₄, the HSE06 barrier for holes from amorphous InGaZnO₄ into amorphous Al₂O₃, as a mean over its interfaces, is 1.21 eV (127%) under one laboratory's measurement, and has the opposite sign, so which side's band edge is the higher is probably wrong here."], "members": [{"member": "at a depth of 0.7 Å (O135, which was bonded to one Al, one Ga and one In)", "note": "At mid-gap HSE06 has the charge +2 when bare, and 0 with the passivant. With the passivant: In HSE06's charge +2 the stack's own anions have bonded to each other (O93–O128), which takes two holes. A level that makes such a bond may be the stack's own, and the search reaches it beside only some defects.", "HSE06": 7.42, "HISS": 7.64, "r²SCAN": 8.75}, {"member": "at a depth of 1.6 Å (O109, which was bonded to two In and two Zn)", "note": "At mid-gap HSE06 has the charge +2 when bare, and 0 with the passivant. Bare: In HSE06's charge +2 and +1 the stack has rebonded well beyond the defect, and an atom over 5 Å away has moved by over 1 Å. Its energy and levels include that rearrangement.", "HSE06": 5.97, "HISS": 6.01, "r²SCAN": 7.4}, {"member": "at a depth of 2.5 Å (O76, which was bonded to two In, one Ga and one Zn)", "note": "At mid-gap HSE06 has the charge +2 when bare, and 0 with the passivant. Bare: In r²SCAN charge +2 lies 2.48 eV lower, by its relaxation alone, once the defect has moved to a site nearby, which isn't counted here. Bare: In r²SCAN charge +1 lies 0.47 eV lower, by its relaxation alone, once the defect has moved to a site nearby, which isn't counted here. Bare: In charge +1 the atoms ended in different forms in HSE06 and r²SCAN, so part of their difference is one of structure. ", "HSE06": 7.08, "HISS": 7.13, "r²SCAN": 8.41}, {"member": "at a depth of 6.6 Å (O95, which was bonded to two Ga, one In and one Zn)", "note": "At mid-gap HSE06 has the charge +2 when bare, and 0 with the passivant. Bare: In HSE06 these atoms have left their sites in the clean stack, by up to 1.8 Å: in charge +1, Zn60 and O242; in charge 0, Zn60, O140 and O242. The energies and levels of such a charge include that rearrangement.", "HSE06": 6.46, "HISS": 6.61, "r²SCAN": 7.77}], "agreement": {"margin": 0.05, "all methods": {"on_each_member's_sign": {"agree": 4, "disagree": 0}, "on_each_pair's_order": {"agree": 6, "disagree": 0}}, "HISS against HSE06": {"on_each_member's_sign": {"agree": 4, "disagree": 0}, "on_each_pair's_order": {"agree": 6, "disagree": 0}, "mean_difference": 0.115, "mean_absolute_difference_as_percent_of_the_mean_size": 1.7, "mean_absolute_difference_in_changes_between_members_as_percent_of_their_mean_size": 12.9}, "r²SCAN against HSE06": {"on_each_member's_sign": {"agree": 4, "disagree": 0}, "on_each_pair's_order": {"agree": 6, "disagree": 0}, "mean_difference": 1.35, "mean_absolute_difference_as_percent_of_the_mean_size": 20.1, "mean_absolute_difference_in_changes_between_members_as_percent_of_their_mean_size": 7.2}}}, {"quantity": "the energy that passivation takes up, in eV, with atoms exchanged with their elements and the Fermi level at mid-gap in amorphous InGaZnO₄", "methods_and_checks": ["Plane-wave PAW DFT, with waves that fade out about a cutoff of 510 eV and end at 561, the one k-point (¼, ¼, ¼) and 0.01 eV of Gaussian smearing. The meta-GGA r²SCAN and the screened hybrid HSE06 each relaxed all the atoms, at a fixed lattice. The learned potential PET-MAD proposed the forms. Each defect is in its lowest held charge, and a group such as OH is whole unless a note says otherwise. A layer's band edges are calculated apart, in the same functional on a k-mesh, and lined up by the potential at its inner atoms. They are the bulk material's, and lack a thin layer's confinement, though a monolayer's are those of the lone sheet. A crystal's have r²SCAN's shift from spin–orbit coupling, which nothing else has, and a glass's lie in the tails of its bands. Against 10 measured activation energies of H₂'s reaction with dangling bonds and of the H's loss, with zero-point terms, HSE06 was 0.35 eV off on average (16% of their size). That missed our marks, but beat predicting no change between like cases. The others' mean misses were: HISS 0.36 eV (17%), r²SCAN 0.39 eV (18%). At the Si and Ge of a channel, its barriers counted from H₂ in the gas were on average 0.33 eV too low (21%), and its energies to free an H atom 0.48 eV too high (18%). Some of the measured barriers count from H₂ dissolved in the oxide, which could move that first error by 0.1 eV (6%) either way. Those are all in Si, SiGe, SiC or SiO₂, and no other material's, passivant's or step's energy was checked. r²SCAN's anharmonic X–H stretches were on average 2.6% from 12 measured ones, some of them on free surfaces. That failed our check, as it did no better between like cases than predicting no change. Against 10 measured levels of dangling bonds at Si and SiC under SiO₂, HSE06 was 0.58 eV off on average (28% of the gap). That failed our check, as it did no better between like cases than predicting no change. On Si its +1/0 levels were on average 0.31 eV too low (28%), and its 0/−1 levels 0.13 eV too high (12%). On SiC those of a C adatom over a second-layer C, which may not be the measured centre, were 2.01 eV too high (62%). Against 46 measured levels of main-group defects in bulk crystals, placed in the middle of such stacks' channels, HSE06 gave a value for 43, and was 0.13 eV off on average (7% of the gap). That missed our marks, but beat predicting no change between like cases. Against 24 measured levels of transition metals placed likewise, HSE06 was 0.18 eV off on average (13% of the gap). That passed our check. Against 9 measured levels in insulators, which are less surely assigned, HSE06 gave a value for 7, and was 0.54 eV off on average (8% of the insulator's calculated gap), mostly too low. That missed our marks, but beat predicting no change between like cases. Against 36 measured valence offsets at insulators, HSE06 was 0.73 eV off on average (36% of their size), mostly too low. That missed our marks, but beat predicting no change between like cases. HSE06's isotropic hyperfine couplings were a median of 22% from 9 measured ones. That missed our marks, but beat predicting no change between like cases. For amorphous Al₂O₃ on amorphous InGaZnO₄, the HSE06 barrier for holes from amorphous InGaZnO₄ into amorphous Al₂O₃, as a mean over its interfaces, is 1.21 eV (127%) under one laboratory's measurement, and has the opposite sign, so which side's band edge is the higher is probably wrong here."], "members": [{"member": "at a depth of 0.7 Å (O135, which was bonded to one Al, one Ga and one In)", "note": "At mid-gap HSE06 has the charge +2 when bare, and 0 with the passivant. With the passivant: In HSE06's charge +2 the stack's own anions have bonded to each other (O93–O128), which takes two holes. A level that makes such a bond may be the stack's own, and the search reaches it beside only some defects.", "HSE06": -5.86, "HISS": -6.34, "r²SCAN": -7.04}, {"member": "at a depth of 1.6 Å (O109, which was bonded to two In and two Zn)", "note": "At mid-gap HSE06 has the charge +2 when bare, and 0 with the passivant. Bare: In HSE06's charge +2 and +1 the stack has rebonded well beyond the defect, and an atom over 5 Å away has moved by over 1 Å. Its energy and levels include that rearrangement.", "HSE06": -4.42, "HISS": -4.72, "r²SCAN": -5.69}, {"member": "at a depth of 2.5 Å (O76, which was bonded to two In, one Ga and one Zn)", "note": "At mid-gap HSE06 has the charge +2 when bare, and 0 with the passivant. Bare: In r²SCAN charge +2 lies 2.48 eV lower, by its relaxation alone, once the defect has moved to a site nearby, which isn't counted here. Bare: In r²SCAN charge +1 lies 0.47 eV lower, by its relaxation alone, once the defect has moved to a site nearby, which isn't counted here. Bare: In charge +1 the atoms ended in different forms in HSE06 and r²SCAN, so part of their difference is one of structure. ", "HSE06": -5.53, "HISS": -5.83, "r²SCAN": -6.7}, {"member": "at a depth of 6.6 Å (O95, which was bonded to two Ga, one In and one Zn)", "note": "At mid-gap HSE06 has the charge +2 when bare, and 0 with the passivant. Bare: In HSE06 these atoms have left their sites in the clean stack, by up to 1.8 Å: in charge +1, Zn60 and O242; in charge 0, Zn60, O140 and O242. The energies and levels of such a charge include that rearrangement.", "HSE06": -4.91, "HISS": -5.31, "r²SCAN": -6.06}], "agreement": {"margin": 0.05, "all methods": {"on_each_member's_sign": {"agree": 4, "disagree": 0}, "on_each_pair's_order": {"agree": 6, "disagree": 0}}, "HISS against HSE06": {"on_each_member's_sign": {"agree": 4, "disagree": 0}, "on_each_pair's_order": {"agree": 6, "disagree": 0}, "mean_difference": -0.37, "mean_absolute_difference_as_percent_of_the_mean_size": 7.1, "mean_absolute_difference_in_changes_between_members_as_percent_of_their_mean_size": 13.0}, "r²SCAN against HSE06": {"on_each_member's_sign": {"agree": 4, "disagree": 0}, "on_each_pair's_order": {"agree": 6, "disagree": 0}, "mean_difference": -1.19, "mean_absolute_difference_as_percent_of_the_mean_size": 23.0, "mean_absolute_difference_in_changes_between_members_as_percent_of_their_mean_size": 7.5}}}]}